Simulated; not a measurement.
{"material": "amorphous Zr₄₇Hf₂₉Y₁₉Ti₅ oxide", "family": "amorphous high-κ oxides", "design": {"base": "Zr", "second": "Hf", "second_percent": 29, "third": "Y", "third_percent": 19, "fourth": "Ti", "fourth_percent": 5, "nitrogen": 0}, "nominal_atomic_percent": {"Hf": 9.98, "O": 65.58, "Ti": 1.72, "Y": 6.54, "Zr": 16.18}, "method": "One cell of this glass, which learned potentials quenched from the melt and DFT then relaxed. One cell's values scatter about the glass's. Springs kept the hot anions from pairing. So fast a quench leaves more disorder than a real glass has, and the composition may really crystallise or unmix. VASP then calculated the cells in r²SCAN+rVV10 at one k-point, without spin. A cell counts as relaxed if no force is over 0.15 eV/Å. A learned potential proposes how the ions follow a strain or a field, and directions in which it slides are pinned. That can leave one cell's modulus a fifth too high. The moduli are Voigt's averages, an upper bound. Neighbours are counted within 1.32 times the cation's usual distance to its three nearest anions, and their means are over the cations. The mean bond length averages each kind of bond's median. The formation energy is from the elements' crystals and molecules, whose runs had their own cutoff and k-meshes, with no correction. The electrons' responses are plain r²SCAN's. The spectrum is of independent electrons on a finer mesh, with the empty bands raised by HSE06's shift. Tauc's line is fitted where α is 30,000 to 200,000 per cm, and no gap is given where it ends well below the cells' lowest transitions. The index is at 633 nm, from ε∞ in a finite field, with that spectrum's dispersion.", "check_against_measurements": {"summary": "Against measurements on dense films and bulk glasses of oxides and oxynitrides, this method's mean error, and its root-mean-square error in a change, were: density 1% low and 5% (45 cases); Young's modulus 18% low and 21% (29 cases); index 1% high and 3% (34 cases); dielectric constant κ 3% low and 37% (76 cases); Tauc gap 13% low and 23% (31 cases, and 1 with no value). Over amorphous materials of all sorts, they were 1% high and 2% for 50 bond lengths, and 1% high and 13% for 53 coordination numbers. No formation energy or thermal conductivity was compared.", "properties": {"density": {"bar": "met", "least_change_taken_as_resolved": "12%"}, "Young's modulus": {"bar": "missed, with an error in a change of 21% (23% among films), against a bar of 11% and 64% for predicting no change", "least_change_taken_as_resolved": "26%"}, "refractive index": {"bar": "missed, with an error in a change of 4.1% among films, against a bar of 3.5% and 19% for predicting no change", "least_change_taken_as_resolved": "7%"}, "dielectric constant κ": {"bar": "missed, with an error in a change of 37% (45% among films), against a bar of 15% and 90% for predicting no change", "least_change_taken_as_resolved": "57%"}, "Tauc gap": {"bar": "missed, with an error in a change of 23%, against a bar of 9% and 39% for predicting no change", "least_change_taken_as_resolved": "26%"}, "mean bond length": {"bar": "missed, with an error in a change of 2.7% among films, against a bar of 2% and 22% for predicting no change", "least_change_taken_as_resolved": "4%"}, "mean coordination number": {"bar": "missed, with an error in a change of 13% (15% among films), against a bar of 10% and 69% for predicting no change", "least_change_taken_as_resolved": "17%"}}}, "known_limit": "In the comparison with measurements, five of nine films with much La or Zr had a calculated κ of 1.6 to 1.8 times the measured one, though two of LaLuO₃ had a third too little. So a rise in κ that comes from adding either may not be real.", "atoms_in_the_cell": {"Hf": 10, "O": 66, "Ti": 1, "Y": 8, "Zr": 16}, "density_g_per_cm3": 6.408, "youngs_modulus_gpa": 143.715, "mean_coordination": 6.457, "mean_bond_length_angstrom": 2.16, "formation_energy_ev_per_atom": -3.714, "static_dielectric_constant": 20.366, "refractive_index": 2.101, "tauc_gap_ev": 4.965, "bulk_modulus_gpa": 136.306, "shear_modulus_gpa": 54.262, "electronic_dielectric_constant": 4.274, "hse06_gap_between_levels_at_gamma_ev": 4.942, "failures": [], "structure_from_the_learned_potential": {"cubic_cell_side_angstrom": 10.956, "positions_angstrom": {"Hf": [[2.344, 5.734, 6.086], [2.279, 1.49, 1.618], [5.47, 10.109, 1.835], [3.043, 2.587, 7.897], [2.784, 8.244, 4.122], [2.036, 10.853, 9.55], [7.77, 1.997, 8.187], [3.473, 4.86, 3.016], [10.689, 2.429, 10.041], [5.396, 6.85, 6.347]], "O": [[6.344, 3.416, 8.266], [1.306, 9.712, 7.809], [1.04, 2.688, 0.559], [9.337, 7.306, 4.424], [1.794, 1.804, 3.605], [0.937, 6.532, 7.462], [7.644, 0.683, 9.705], [4.044, 2.472, 6.233], [4.141, 6.489, 4.387], [9.218, 10.202, 0.404], [0.949, 10.932, 1.948], [4.508, 6.27, 1.951], [1.674, 3.939, 6.975], [5.891, 1.522, 4.071], [10.71, 0.28, 9.461], [7.476, 10.692, 2.477], [1.749, 5.491, 1.958], [3.044, 0.683, 0.006], [1.418, 9.234, 10.752], [6.773, 5.55, 5.756], [7.291, 8.668, 9.741], [2.179, 4.428, 4.506], [7.631, 5.397, 10.375], [10.59, 4.689, 5.371], [1.859, 6.599, 10.414], [10.217, 8.179, 9.36], [1.191, 7.006, 4.724], [7.995, 3.38, 4.903], [1.571, 8.188, 2.449], [10.103, 7.422, 1.553], [3.454, 3.302, 1.622], [10.062, 9.659, 3.103], [4.582, 6.409, 10.312], [8.508, 8.649, 7.4], [3.21, 7.773, 6.24], [5.973, 0.885, 0.804], [9.177, 2.533, 0.381], [7.035, 1.46, 6.4], [2.343, 10.04, 4.777], [4.782, 10.451, 5.826], [6.698, 8.339, 2.186], [0.439, 4.269, 9.468], [9.235, 3.225, 8.711], [7.147, 5.801, 3.058], [5.025, 3.823, 3.674], [10.411, 2.48, 6.704], [10.154, 1.567, 4.177], [5.362, 8.687, 7.497], [6.016, 3.773, 0.63], [1.362, 1.755, 8.718], [8.923, 0.23, 7.607], [9.694, 4.959, 2.899], [10.701, 10.057, 5.746], [4.076, 0.706, 2.485], [3.74, 3.717, 9.395], [3.285, 8.762, 9.033], [8.098, 10.37, 4.838], [7.588, 2.412, 2.352], [1.517, 1.227, 5.976], [3.471, 0.486, 8.169], [9.223, 5.871, 7.101], [4.175, 5.272, 6.749], [4.214, 8.807, 2.835], [4.83, 9.158, 0.24], [6.182, 6.443, 8.306], [6.425, 8.03, 4.793]], "Ti": [[5.788, 7.003, 3.145]], "Y": [[2.201, 4.498, 10.837], [3.724, 0.983, 4.704], [8.099, 4.454, 1.357], [3.169, 7.758, 0.858], [8.306, 6.808, 8.864], [5.878, 3.514, 5.815], [6.892, 10.066, 6.512], [10.322, 7.922, 6.284]], "Zr": [[3.463, 9.654, 7.062], [0.018, 0.52, 7.216], [0.463, 10.941, 4.021], [8.594, 5.284, 4.771], [8.914, 9.89, 9.245], [5.729, 4.733, 9.782], [10.577, 4.399, 7.538], [7.994, 0.917, 0.813], [0.691, 2.922, 5.032], [5.341, 8.094, 9.487], [7.889, 1.437, 4.239], [0.167, 6.396, 2.91], [8.193, 8.895, 3.517], [5.427, 2.441, 2.142], [10.852, 9.247, 1.203], [1.266, 7.84, 9.067]]}}, "structure_relaxed_by_dft": {"cubic_cell_side_angstrom": 10.945, "positions_angstrom": {"Hf": [[2.334, 5.724, 6.08], [2.276, 1.486, 1.617], [5.465, 10.101, 1.838], [3.042, 2.59, 7.89], [2.786, 8.23, 4.127], [2.035, 10.838, 9.543], [7.766, 1.998, 8.172], [3.475, 4.861, 3.014], [10.686, 2.424, 10.027], [5.386, 6.845, 6.347]], "O": [[6.344, 3.418, 8.244], [1.297, 9.703, 7.805], [1.034, 2.681, 0.566], [9.339, 7.297, 4.414], [1.792, 1.81, 3.595], [0.929, 6.51, 7.462], [7.629, 0.693, 9.692], [4.037, 2.47, 6.224], [4.123, 6.482, 4.379], [9.212, 10.19, 0.412], [0.98, 10.901, 1.961], [4.513, 6.268, 1.945], [1.672, 3.92, 6.957], [5.874, 1.522, 4.064], [10.694, 0.291, 9.462], [7.466, 10.679, 2.482], [1.76, 5.498, 1.954], [3.044, 0.714, 10.93], [1.422, 9.227, 10.742], [6.758, 5.549, 5.742], [7.274, 8.668, 9.736], [2.168, 4.427, 4.493], [7.631, 5.383, 10.363], [10.585, 4.706, 5.358], [1.866, 6.591, 10.397], [10.2, 8.165, 9.358], [1.187, 7.006, 4.738], [7.99, 3.379, 4.891], [1.575, 8.176, 2.463], [10.102, 7.404, 1.562], [3.452, 3.297, 1.628], [10.055, 9.651, 3.108], [4.576, 6.401, 10.303], [8.504, 8.641, 7.402], [3.211, 7.756, 6.236], [5.967, 0.874, 0.801], [9.165, 2.532, 0.372], [7.039, 1.461, 6.383], [2.347, 10.024, 4.792], [4.784, 10.436, 5.814], [6.695, 8.329, 2.178], [0.458, 4.257, 9.45], [9.234, 3.219, 8.705], [7.149, 5.801, 3.063], [5.036, 3.835, 3.664], [10.389, 2.483, 6.683], [10.135, 1.566, 4.158], [5.353, 8.682, 7.49], [6.002, 3.767, 0.618], [1.358, 1.746, 8.688], [8.911, 0.231, 7.6], [9.693, 4.939, 2.893], [10.68, 10.046, 5.744], [4.068, 0.701, 2.476], [3.737, 3.716, 9.386], [3.276, 8.758, 9.03], [8.087, 10.357, 4.84], [7.58, 2.41, 2.346], [1.494, 1.219, 5.942], [3.467, 0.486, 8.144], [9.207, 5.869, 7.089], [4.168, 5.266, 6.742], [4.22, 8.803, 2.848], [4.813, 9.142, 0.251], [6.174, 6.438, 8.294], [6.414, 8.026, 4.793]], "Ti": [[5.785, 6.999, 3.137]], "Y": [[2.203, 4.495, 10.836], [3.719, 0.983, 4.697], [8.096, 4.439, 1.353], [3.156, 7.747, 0.864], [8.296, 6.796, 8.863], [5.874, 3.502, 5.802], [6.891, 10.061, 6.516], [10.316, 7.912, 6.281]], "Zr": [[3.457, 9.645, 7.05], [0.01, 0.522, 7.206], [0.476, 10.936, 4.028], [8.577, 5.281, 4.772], [8.898, 9.878, 9.244], [5.718, 4.723, 9.762], [10.57, 4.399, 7.527], [7.988, 0.917, 0.811], [0.678, 2.93, 5.008], [5.323, 8.088, 9.484], [7.882, 1.433, 4.231], [0.167, 6.375, 2.931], [8.184, 8.882, 3.519], [5.412, 2.442, 2.133], [10.844, 9.236, 1.218], [1.257, 7.83, 9.059]]}}, "run_times": ["melt and quench on the learned potential PET-MAD-S 1.6 (with VASP's single points, to correct its pressure), 6 runs (99 to 101 atoms): 4,647 to 5,883 s each on 4 vCPUs (AMD EPYC, Intel Xeon).", "r²SCAN+rVV10 relaxation in VASP, 6 runs (99 to 101 atoms): 387 to 1,672 s each on 16 vCPUs (AMD EPYC).", "r²SCAN response to a field in VASP, 4 runs (99 to 101 atoms): 1,125 to 1,532 s each on 16 vCPUs (AMD EPYC, Intel Xeon).", "r²SCAN+rVV10 force constants in VASP, 4 runs (99 to 101 atoms): 576 to 1,361 s each on 16 vCPUs (AMD EPYC, Intel Xeon).", "r²SCAN+rVV10 elastic constants in VASP, 6 runs (99 to 101 atoms): 805 to 1,313 s each on 16 vCPUs (AMD EPYC, Intel Xeon).", "HSE06 levels in VASP, 4 runs (99 to 101 atoms): 236 to 423 s each on 16 vCPUs (AMD EPYC, Intel Xeon).", "r²SCAN optical spectrum in VASP, 4 runs (99 to 101 atoms): 1,085 to 1,341 s each on 16 vCPUs (AMD EPYC)."]}